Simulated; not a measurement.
{"formula": "Sm3Os4Ge13", "space_group": "Pm-3n", "property": "electric field gradients and quadrupole couplings", "method": {"name": "r²SCAN", "program": "our DFT code", "known_error": "These runs use's own PAW data, which differ from the ground state's."}, "notes": ["The gradients are for atoms at rest. Vzz is the tensor's principal value of largest size. A coupling is the size of eQVzz/h, for the isotope's tabulated quadrupole moment Q (Stone, IAEA, INDC(NDS)-0833, 2021). A site's number counts its element's sites in the structure's order.", "Spin–orbit coupling is left out, which can move the gradients at and beside Os. In our tests it moved some heavy elements' by next to nothing, and Bi's in Bi₂Se₃ by over half.", "We haven't compared a gradient at Os with measurement, so the known error doesn't cover it.", "In our tests on five metals of lanthanides with 4f in the core, each relaxed in both codes, our DFT code's and VASP's gradients at atoms other than the lanthanide and Pt differed by up to a quarter, and small ones and their asymmetries by more.", "Any hyperfine field from the 4f moments of Sm is left out.", "The remaining notes are on the crystal's structure and ground state.", "Sm is calculated as trivalent, with its 4f electrons held in the core, so their moment and levels are left out. Its PAW file is pslibrary's, regenerated with an added f projector that was set by agreement with VASP.", "The ground state's values with spin–orbit coupling are our DFT code's without it, plus the changes that VASP finds in r²SCAN, since our DFT code can't add it with our PAW files that hold 4f electrons in the core."], "values": {"sites": {"Sm": {"Vzz_1e21_V_per_m2": null}, "Os": {"Vzz_1e21_V_per_m2": 4.81, "asymmetry": 0.0, "Vzz_axis": "along ⟨111⟩", "isotope": "189Os", "quadrupole_coupling_size_MHz": 100, "highest_NQR_line_MHz": 50.1}, "Ge1": {"Vzz_1e21_V_per_m2": 0.0}, "Ge2": {"Vzz_1e21_V_per_m2": 19.7, "asymmetry": 0.75, "isotope": "73Ge", "quadrupole_coupling_size_MHz": 93.2, "highest_NQR_line_MHz": 14.8}}}, "structure": {"cell": {"a": 9.08}, "sites": [["Sm", "6c", 0.25, 0, 0.5], ["Os", "8e", 0.25, 0.25, 0.25], ["Ge", "2a", 0, 0, 0], ["Ge", "24k", 0, 0.1443, 0.2929]], "relaxed_in": "r²SCAN", "starting_structure": "a calculated one from the Materials Project"}, "ground_state": {"method": "r²SCAN", "program": "our DFT code", "energy_above_hull_meV_per_atom": 43, "magnetic_order_without_4f_moments": "none"}, "notes_on_the_results": {"notes": ["In 10²¹ V/m², Vzz comes out as +18.9 (asymmetry 0.00) at Sm. That isn't given as a value, since the 4f electrons are frozen as a round shell, which leaves out their own gradient.", "Among the atoms of Os, Vzz lies along 4 different directions.", "By Löwdin's projections in our DFT code, Os's d orbitals hold 7.22 electrons, and dxy + dx²−y² − (dxz + dyz)/2 − dz² is +0.17, with z along the axis of Vzz. These counts move charge from anions to cations, so they compare only between sites with like neighbours, and to about 0.03 electron. A positive imbalance makes Vzz more positive, but uneven p orbitals, which aren't counted, often outweigh it.", "At Ge2, a coarser mesh of k-points may change the gradient by up to a quarter, or by 0.04 × 10²¹ V/m² where it is small."]}, "run_times": {"this_property": ["Our DFT code, r²SCAN single point with electric field gradients (40 atoms, 128 k-points): 77 s on 4 vCPUs (Intel Xeon).", "Our DFT code, r²SCAN single point with electric field gradients on a coarser k-mesh as a check (40 atoms, 5×5×5 k-mesh): 2.9 min on 4 vCPUs (Intel Xeon).", "Our DFT code, r²SCAN single point (40 atoms, 128 k-points): 55 s on 16 vCPUs (Intel Xeon).", "Together these used 32 vCPU-minutes."]}}